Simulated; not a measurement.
{"formula": "GaAl3N4", "space_group": "P-43m", "property": "point defect", "of": {"defect": "N on Ga's site"}, "method": {"name": "HSE06 supercell at one k-point, with the atoms held where r²SCAN left them after a search in PBEsol, and corrected for its size", "program": "VASP 6.6.1, with our DFT code for the band gap and the permittivities, and pydefect 0.10.1 for the correction", "known_error": "This sort of defect wasn't checked systematically, but donors' levels deeper than 0.1 eV were 0.3 eV from measured ones on average, and anion vacancies' 0.5 eV."}, "notes": ["Only the nearest neighbours are listed, so longer bonds may be left out.", "The remaining notes are on the crystal's structure and ground state.", "The gap in r²SCAN is typically 20 to 30% too narrow, by our tests."], "caution": "Some of these results are doubtful; see the notes after them.", "structure": {"cell": {"a": 4.401}, "sites": [["Ga", "1a", 0, 0, 0], ["Al", "3c", 0, 0.5, 0.5], ["N", "4e", 0.2555, 0.2555, 0.2555]], "relaxed_in": "r²SCAN", "starting_structure": "a calculated one from the Open Quantum Materials Database"}, "values": {"host_band_gap_eV": 4.63, "stable_charges": null, "transition_levels": [{"charges": "+2/+1", "above_valence_band_eV": 1.35, "below_conduction_band_eV": 3.28}, {"charges": "+1/0", "above_valence_band_eV": 2.11, "below_conduction_band_eV": 2.52}, {"charges": "0/-1", "above_valence_band_eV": 2.98, "below_conduction_band_eV": 1.65}, {"charges": "-1/-2", "above_valence_band_eV": 4.35, "below_conduction_band_eV": 0.28}]}, "ground_state": {"method": "r²SCAN", "program": "our DFT code", "energy_above_hull_meV_per_atom": 20, "magnetic_order": "none"}, "notes_on_the_results": {"notes": ["Charges from +2 to −2 were calculated, in a supercell of 72 atoms whose images lie 9.8 Å apart. There, at one mean-value k-point, away from Γ, VASP relaxed 16 defect structures with PBEsol, and then, with r²SCAN, the best at each charge that the defect held. A relaxation stops, often at its first step in the second functional, once it is predicted to gain under 4 meV more in the first or 8 meV in the second, and that gain is counted. One that runs out of steps may have up to 50 meV left. The size correction (after Kumagai and Oba) uses a static permittivity of 8.4.", "VASP then ran HSE06 on five of the defect's structures and on the perfect cell, with the atoms held. Those are the states that were stable in r²SCAN or might become so, and the hybrid hasn't tested any other charge. The valence-band top is the perfect cell's highest level, moved by r²SCAN's step from its k-point to the true top, and the gap of 4.6 eV is HSE06's by our DFT code.", "The study in r²SCAN has these doubts. A separate search, for the crystal's doping limits, found this defect lower, with a formation energy at the valence-band top of 20.56 eV at a charge of −3. So which charges are stable isn't settled, nor is any level or energy that this undercuts. The hybrid ran only on its structures, so a level beside a charge of −3 isn't settled here either.", "As the Fermi level rises through the gap, the defect's charge seems to go from +2 to +1, then 0, then −1, then −2. (+2/+1) lies 1.35 eV above the valence-band top and 3.28 eV below the conduction-band bottom. (+1/0) lies 2.11 eV above the valence-band top and 2.52 eV below the conduction-band bottom. (0/−1) lies 2.98 eV above the valence-band top and 1.65 eV below the conduction-band bottom. (−1/−2) lies 4.35 eV above the valence-band top and 0.28 eV below the conduction-band bottom.", "Counting from the valence-band top, the study from r²SCAN's energies, in the same gap, has (+2/+1) at 1.25 eV; (+1/0) at 2.21 eV; (0/−1) at 2.87 eV; (−1/−2) at 4.28 eV.", "At a charge of +2, it has 4 N at 1.56 Å, where Ga had 4 N at 1.95 Å. At a charge of +1, with one unpaired electron and 85% of the atoms' spin on two N, it has 3 N at 1.51 Å, where Ga had 4 N at 1.95 Å (of which 1 N is now 2.39 Å away), and lies 0.3 Å off the site. At a charge of 0, it has 3 N at 1.56 Å, where Ga had 4 N at 1.95 Å (of which 1 N is now 3.01 Å away), and lies 0.9 Å off the site. At a charge of −1, with one unpaired electron and 63% of the atoms' spin on one N, it has 2 N at 1.50 Å, where Ga had 4 N at 1.95 Å (of which 2 N are now 2.41 to 3.07 Å away), and lies 1.0 Å off the site. At a charge of −2, it has 2 N at 1.63 to 1.80 Å, where Ga had 4 N at 1.95 Å (of which 2 N are now 2.37 to 2.93 Å away), and lies 0.8 Å off the site.", "That near the conduction-band bottom, and at so high a charge, (−1/−2) may not lie in the gap at all, given the error of the correction for the cell's size.", "HSE06 often makes so wide a gap too narrow, by a few tenths of an eV or, in the widest, by over 2 eV, so levels may lie further from one edge or both than is given, and one just inside the true gap may be missed.", "The remaining notes are on the crystal's structure and ground state.", "Another structure of this formula, one from Alexandria in space group Pmn2_1, lies 18 meV per atom below the crystal."]}, "run_times": {"this_property": ["Our DFT code, r²SCAN single point (8 atoms, 5×5×5 k-mesh): 5 s on 4 vCPUs (AMD EPYC).", "Our DFT code, HSE06 single point with band energies (8 atoms, 54 k-points, bands at 1 k-point): 8 s on 16 vCPUs (AMD EPYC).", "Our DFT code, r²SCAN single point with band energies (8 atoms, 256 k-points, bands at 4 k-points): 6 s on 4 vCPUs (AMD EPYC).", "Our DFT code, r²SCAN DFPT Γ-point phonons, permittivity and Born charges with their ground state (8 atoms, 5×5×5 k-mesh, further k-points of its own for the field's response): 20 s on 4 vCPUs (AMD EPYC).", "pydefect, finite-size charge corrections, 20 runs: 2 to 4 s each on 4 vCPUs, summing to 60 s.", "Its runs, timed or not, include those on the perfect crystal, and the semilocal search for the defect's structures."]}}